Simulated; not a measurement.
{"formula": "CsPaOSe2", "space_group": "P2_1/m", "property": "refractive index and optical absorption", "method": {"name": "r²SCAN+rVV10 by independent particles, moved to HSE06's gap, without excitons, local fields, phonons or spin–orbit coupling", "program": "dft", "known_error": "In our tests on 54 crystals with direct gaps over 1.2 eV, it missed the refractive index measured below the gap by 3% on average, while Abbe numbers were about a quarter too high, and absorption near the edge was often only half the measured."}, "notes": ["If p, d or f levels of Pa form a band edge, spin–orbit coupling mixes them, which can brighten a weak or forbidden transition, though not one that parity forbids, and can shrink the spread between polarisations. r²SCAN+rVV10 misplaces the f levels of Pa, so the transitions from or to them are unreliable.", "The onsets share the error of HSE06's gap. In our three tests on gaps that end in an empty f level, HSE06 without spin–orbit coupling lay 0 to 1.1 eV above the measured optical gap.", "Coordinates of k are in the reciprocal axes of the conventional cell.", "The remaining notes are on the crystal's structure and ground state.", "Few compounds of Pa have been made, so a missing competing phase is likelier than usual.", "The gap in r²SCAN+rVV10 is typically 20 to 30% too narrow, by our tests.", "With spin–orbit coupling a gap in r²SCAN+rVV10 is usually too narrow, so it needn't be nearer the real one than the gap without."], "caution": "Some of these results are doubtful; see the notes after them.", "structure": {"cell": {"a": 8.067, "b": 4.305, "c": 9.522, "beta": 105.86}, "sites": [["Cs", "2e", 0.1869, 0.25, 0.3128], ["Pa", "2e", 0.3119, 0.25, 0.8276], ["O", "2e", 0.073, 0.25, 0.7755], ["Se", "2e", 0.6607, 0.25, 0.3563], ["Se", "2e", 0.6803, 0.25, 0.9613]], "relaxed_in": "r²SCAN+rVV10", "starting_structure": "a calculated one from the Alexandria database"}, "values": {"refractive_index_at_long_wavelengths": 2.17, "electronic_permittivity": 4.7, "refractive_index_at_589_nm": 2.31, "refractive_index_at_589_nm_by_polarisation": {"at 19° from a": 2.11, "at 35° from c": 2.29, "along b": 2.5}, "birefringence_at_long_wavelengths": 0.286, "birefringence_at_589_nm": 0.393, "abbe_number": 10, "onset_of_direct_absorption_at_1_per_μm_eV": 3.2, "onset_above_band_gap_eV": 0.12, "onset_of_direct_absorption_at_10_per_μm_eV": 3.29, "direct_absorption_at_589_nm_per_μm": 0, "efficiency_of_an_ideal_solar_cell_0.5_μm_thick_by_direct_absorption_percent": 2.9}, "ground_state": {"method": "r²SCAN+rVV10", "program": "dft", "energy_above_hull_meV_per_atom": 36, "magnetic_order": "none"}, "notes_on_the_results": {"notes": ["Every transition is moved up by 0.84 eV, which makes the least direct gap 3.09 eV, as in HSE06. That is also its band gap, to within 0.02 eV.", "The transition across r²SCAN+rVV10's least direct gap, at the zone-boundary point k = (0.5, 0, 0), is forbidden or nearly so: its Kane energy 2|p|²/m is under 0.01 eV. The first transition at that point whose mean Kane energy is 1 eV or more lies 1.58 eV higher.", "Some polarisation reaches 1 per μm at 3.16 eV, and at 3.25 eV all of them do, a spread of 0.09 eV. The first polarisation lies along b and the last at 48° from a, 90° apart.", "Up to 10 eV, the mean ε₂, smoothed by 0.1 eV, has peaks of 5.6 at 3.9 eV, 5.0 at 4.5 eV, 3.1 at 5.5 eV and 5.1 at 7.4 eV.", "Sunlight (AM1.5G) offers 1.5 mA/cm² above the band gap of 3.08 eV, of which a film 500 nm thick on a mirror, with no reflection at its front, absorbs 1.1. With only the radiative loss of a perfect absorber with that gap, a film's efficiency would be 2.9%.", "Spin–orbit coupling, which is left out, narrows the least direct gap by 0.05 eV, and may move the onsets by as much."]}, "run_times": {"this_property": ["HSE06 single point with band energies (10 atoms, 36 k-points, bands at 5 k-points): 2.1 min on 16 vCPUs (AMD EPYC).", "r²SCAN+rVV10 single point with independent-particle optics (10 atoms, 48 k-points, 140 bands, k·p interpolation between the k-points): 1.8 min on 4 vCPUs (Intel Xeon).", "r²SCAN+rVV10 single point with independent-particle optics (10 atoms, 48 k-points, 1 k-point for the optics, 44 empty bands): 65 s on 4 vCPUs (Intel Xeon).", "Together these used 45 vCPU-minutes."]}}